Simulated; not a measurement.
{"formula": "C2H3BF4LiN", "space_group": "P2_1/c", "property": "refractive index and optical absorption", "method": {"name": "r²SCAN+rVV10 by independent particles, moved to HSE06's gap, without excitons, local fields, phonons or spin–orbit coupling", "program": "dft", "known_error": "In our tests on 54 crystals with direct gaps over 1.2 eV, it missed the refractive index measured below the gap by 3% on average, while Abbe numbers were about a quarter too high, and absorption near the edge was often only half the measured."}, "notes": ["Local fields would lower the index and the absorption most for light polarised perpendicular to its layers. In our tests on four layered semiconductors, that index less the one within the layers was 0.2 to 0.6 too high, so a large birefringence may be half the real one, and a small one many times too small or of the wrong sign.", "The onsets rest on HSE06's gap, which is too narrow in such halides, and leave out excitons, which lower a real edge and so take back part of that error. In our tests on five, that gap lay from 1.5 eV under the measured edge of absorption to 0.3 above it.", "Coordinates of k are in the reciprocal axes of the conventional cell.", "The remaining notes are on the crystal's structure and ground state.", "The gap in r²SCAN+rVV10 is typically 20 to 30% too narrow, by our tests."], "values": {"refractive_index_at_long_wavelengths": 1.43, "electronic_permittivity": 2.04, "refractive_index_at_589_nm": 1.44, "refractive_index_at_589_nm_by_polarisation": {"at 47° from c": 1.38, "along b": 1.45, "at 40° from a": 1.48}, "birefringence_at_long_wavelengths": 0.096, "birefringence_at_589_nm": 0.102, "abbe_number": 73, "onset_of_direct_absorption_at_1_per_μm_eV": 8.9, "onset_above_band_gap_eV": 0.03, "onset_of_direct_absorption_at_10_per_μm_eV": 8.97, "direct_absorption_at_589_nm_per_μm": 0, "efficiency_of_an_ideal_solar_cell_0.5_μm_thick_by_direct_absorption_percent": 0.0}, "structure": {"cell": {"a": 7.588, "b": 8.522, "c": 8.064, "beta": 97.06}, "sites": [["Li", "4e", 0.0885, 0.1116, 0.2662], ["B", "4e", 0.2011, 0.0812, 0.6426], ["C", "4e", 0.2857, 0.6139, 0.5453], ["C", "4e", 0.3851, 0.7255, 0.4606], ["N", "4e", 0.2071, 0.5246, 0.6143], ["H", "4e", 0.2946, 0.7011, 0.8788], ["H", "4e", 0.4738, 0.6631, 0.3867], ["H", "4e", 0.4648, 0.7012, 0.0518], ["F", "4e", 0.067, 0.1885, 0.6739], ["F", "4e", 0.1385, 0.5712, 0.1724], ["F", "4e", 0.2283, 0.0928, 0.4735], ["F", "4e", 0.3562, 0.1111, 0.7444]], "relaxed_in": "r²SCAN+rVV10", "starting_structure": "a measured one from the Crystallography Open Database"}, "ground_state": {"method": "r²SCAN+rVV10", "program": "dft", "energy_above_hull_meV_per_atom": 178, "magnetic_order": "none"}, "notes_on_the_results": {"notes": ["Every transition is moved up by 1.19 eV, which makes the least direct gap 8.88 eV, as in HSE06. That is also its band gap, to within 0.02 eV.", "The transition across r²SCAN+rVV10's least direct gap, at the zone-boundary point k = (0.5, 0, 0), is forbidden or nearly so: its Kane energy 2|p|²/m is under 0.01 eV. The first transition at that point whose mean Kane energy is 1 eV or more lies 0.08 eV higher. But absorption is strong just above that gap, so the transition across the least direct gap doesn't describe the edge.", "The polarisations' onsets lie close together: their spread, from where one reaches 1 per μm to where all do, is 0.03 eV.", "Up to 16 eV, the mean ε₂, smoothed, has peaks of 6.0 at 9.5 eV and 2.2 at 13.8 eV.", "The remaining notes are on the crystal's structure and ground state.", "Its volume ends 9% smaller than in the measured structure from which it began. The calculation leaves out thermal and zero-point expansion."]}, "run_times": {"this_property": ["HSE06 single point with band energies (48 atoms, 12 k-points, bands at 8 k-points): 51 s on 16 vCPUs (AMD EPYC).", "r²SCAN+rVV10 single point with independent-particle optics, 2 runs (48 atoms, 36 k-points): 25 s (1 k-point for the optics, 100 empty bands) and 4.5 min (145 empty bands) on 16 vCPUs (AMD EPYC).", "Together these used 93 vCPU-minutes."]}}